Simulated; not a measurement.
{"formula": "Ba2MgAu2", "space_group": "Ibam", "property": "Mössbauer parameters", "of": {"nucleus": "197Au"}, "method": {"name": "r²SCAN", "program": "dft", "known_error": "Those of linear gold(I) were 11 to 38% too small, and those of square-planar gold(III) up to 1.9 mm/s off, most of all where the measured one is near zero."}, "notes": ["Spin–orbit coupling is left out, which can move the gradients at and beside Au. In our tests it moved some heavy elements' by next to nothing, and Bi's in Bi₂Se₃ by over half.", "The line was fitted to shifts from −1.47 to +2.45 mm/s, so one outside that range may be further off."], "values": {"sites": {"Au": {"isomer_shift_mm_per_s": null, "quadrupole_splitting_mm_per_s": 2.22, "Vzz_1e21_V_per_m2": 20.2, "asymmetry": 0.47, "Vzz_axis": "at 78° to its shortest bond (to Mg)"}}}, "structure": {"cell": {"a": 8.153, "b": 12.539, "c": 6.553}, "sites": [["Ba", "8j", 0.1518, 0.3512, 0], ["Mg", "4a", 0, 0, 0.25], ["Au", "8j", 0.2307, 0.099, 0]], "relaxed_in": "r²SCAN", "starting_structure": "a calculated one from the Alexandria database"}, "ground_state": {"method": "r²SCAN", "program": "dft", "energy_above_hull_meV_per_atom": 30, "magnetic_order": "none"}, "notes_on_the_results": {"notes": ["The parameters are for atoms at rest. Velocities are for the γ ray of 77.3 keV. The splitting has the sign of eQVzz, for the ground level's tabulated quadrupole moment Q of +547 mb (Stone, IAEA, INDC(NDS)-0833, 2021).", "At Au the isomer shift comes out as +7.61 mm/s.", "By Löwdin's projections in the DFT code, Au's d orbitals hold 9.75 electrons, and dxy + dx²−y² − (dxz + dyz)/2 − dz² is +0.02, with z along the axis of Vzz. These counts move charge from anions to cations, so they compare only between sites with like neighbours, and to about 0.03 electron. A positive imbalance makes Vzz more positive, but uneven p orbitals, which aren't counted, often outweigh it.", "The isomer shift is against a source in Pt, from the density at the nucleus by a straight line that is fitted to the measured shifts of 12 sites. It misses those by nearly a fifth of their range, so the shift isn't given as a value."]}, "run_times": {"this_property": ["r²SCAN single point with electric field gradients (10 atoms, 1,280 k-points): 5.5 min on 4 vCPUs (Intel Xeon).", "r²SCAN single point with electric field gradients on a coarser k-mesh as a check (10 atoms, 576 k-points): 1.9 min on 4 vCPUs (Intel Xeon).", "r²SCAN single point (10 atoms, 256 k-points): 28 s on 4 vCPUs (AMD EPYC).", "Together these used 31 vCPU-minutes."]}}